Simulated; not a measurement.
{"fragment": "SiBr3I", "formula": "SiBr3I", "face": "TiSi(210)", "about": "Part of a network of reactions for the thermal atomic layer deposition of TiSi on itself. The slab was cut from the crystal at rev-vdW-DF2's lattice (a = 6.520, b = 3.632, c = 4.994 Å), and is 8.2 Å thick, with its lowest 56% of atoms held and Si outermost. In rev-vdW-DF2 it had the lowest surface energy of 38 endings of 9 low-index faces that aren't polar, each in its smallest cell, at chemical potentials midway between those of the film's equilibria with its two neighbouring solids. In rev-vdW-DF2's tests of this slab with Cl, CO and an adatom, a finer k-mesh than the energies' moved an energy of adsorption by up to 0.005 eV (0.3%), a wider cell (where the site was the same) by 0.006 eV (0.4%), and more held layers by 0.03 eV (1.6%), where the percentages are of those energies' mean size.", "method": "Plane-wave PAW DFT. rev-vdW-DF2 made the structures and vibrations, from starts that learned potentials proposed, and r²SCAN+rVV10, optB88-vdW and RPBE are single points on those structures. optB88-vdW is close kin to rev-vdW-DF2, so their agreement shows little, and RPBE has no dispersion, so it binds large fragments too weakly. A star marks what is adsorbed. Each fragment is alone in its cell on a clean face, where a film that grows is crowded and rough. Energies are electronic, with no zero-point energy unless they say so. The slab is Ti32Si32, with its lowest 36 atoms held, in a cell of 0.97 nm² by 27.5 Å, with a dipole correction. Its k-mesh is 2×2 shifted for structures and 3×3 shifted for energies, which are extrapolated from a Gaussian smearing of 0.2 eV. Each energy had a search for lower electronic states. rev-vdW-DF2's also tested for a magnet, and the other methods have spin only where it found one. Free molecules and solids were relaxed in rev-vdW-DF2 too, in cells and meshes of their own, and each method has one cutoff for them and the slab. Atoms count as bonded within 1.22 times the sum of their covalent radii plus 0.1 Å, and hollows of different stacking aren't told apart. Wavenumbers are with the slab held still, so by the reduced mass the stretch of a bond to one of its atoms is too low, by up to about half where that atom is much the lighter.", "search": "The learned potential PET-MAD relaxed 112 starts, which were made by bringing the free molecule down onto the face, so a form that lies behind a barrier isn't among them. It then tried 96 changes to the lowest. Another learned potential relaxed 144 more starts. DFT relaxed 5 of the proposed structures.", "known_errors": ["Against 9 binding energies of H, O and small molecules on Ru, Rh and Ir, derived from measurements, the mean absolute error was 0.33 eV (29% of the mean size) in rev-vdW-DF2, 0.49 (43%) in r²SCAN+rVV10, 0.33 (29%) in optB88-vdW and 0.29 (25%) in RPBE. In rev-vdW-DF2, all of them were too strong. RPBE's error is mostly that of NH₃ and two alkanes, which it binds too weakly or not at all. In rev-vdW-DF2, 7 differences between them of over 0.2 eV (0.61 on average) were 25% off, and 100% had the right sign. So rev-vdW-DF2 missed our pass mark (0.2 eV and 25%, with differences under 50% off and 85% right in sign). Trends between faces are barely tested. No measured case had a halogen, a precursor or a large ligand, or was on Mo or a compound.", "A random 75 early fragments were searched again, about three times as hard and from another seed. In rev-vdW-DF2 that found a state over 0.1 eV lower (3% of a mean formation energy) in 6 of them, by at most 0.8 eV. The larger ones among them had had about 50 to 65 starts on PET-MAD, where later ones have 112."], "first_starts_that_became_something_else_on_PET-MAD": {"SiBr2I* + Br*": 6, "SiBr2* + Br* + I*": 3, "SiBr3* + I*": 3}, "adsorption_energy_eV": {"reaction": "SiBr3I(g) → SiBr3I*", "rev-vdW-DF2": -0.97, "r²SCAN+rVV10": -0.94, "optB88-vdW": -1.06, "RPBE": 0.04, "range": "1.10 eV, 146% of their mean size (0.12 eV without RPBE)", "signs": "differ, but only by RPBE's"}, "formation_energy_eV": {"reaction": "3 HBr(g) + SiH4(g) + HI(g) → SiBr3I* + 4 H2(g)", "rev-vdW-DF2": -3.87, "r²SCAN+rVV10": -3.96, "optB88-vdW": -4.06, "RPBE": -2.51, "range": "1.55 eV, 43% of their mean size (0.19 eV without RPBE)", "signs": "agree"}, "desorption": {"about": "Whole, by detailed balance with an ideal gas, assuming that every collision sticks with no barrier, on 15 sites a nm². It may react sooner. The adsorbate's atoms vibrate harmonically on a rigid slab, with imaginary modes and those under 50 cm⁻¹ raised to that, which understates the entropy of what is loosely bound.", "°C": [200, 300, 400], "rev-vdW-DF2_zero_point_change_on_adsorbing_eV": 0.01, "free_energy_of_adsorption_at_10_Pa_eV": {"rev-vdW-DF2": [0.37, 0.63, 0.89], "r²SCAN+rVV10": [0.4, 0.66, 0.92], "optB88-vdW": [0.27, 0.53, 0.8]}, "log10_rate_constant_per_s": {"rev-vdW-DF2": [7.5, 9.1, 10.2], "r²SCAN+rVV10": [7.9, 9.4, 10.4], "optB88-vdW": [6.5, 8.3, 9.5], "range": [1.4, 1.1, 0.9]}, "unbound_at_this_structure_or_too_weakly_bound_for_a_rate_in": ["RPBE"]}, "in_rev-vdW-DF2": {"bonded": "I to 1 Ti", "bonds_to_the_slab_Å": {"I5–Ti(s)": [2.86]}, "own_bonds_Å": {"Br1–Si2": 2.24, "Si2–Br3": 2.22, "Si2–Br4": 2.23, "Si2–I5": 2.54}, "bader_charge_e": -0.17, "bader_charges_e": {"Br1": -0.64, "Si2": 2.03, "Br3": -0.61, "Br4": -0.62, "I5": -0.32}, "work_function_eV": {"clean": 4.59, "with_it": 4.37}, "d_band_centre_of_the_bonded_atoms_when_clean_eV": 0.99, "largest_move_of_a_slab_atom_Å": 0.09, "wavenumbers_cm-1": "12 18 20 30 33 51 72 91 94 106 118 176 375 437 452", "poses_and_their_eV_above_it_on_the_structures_mesh": [["I to 1 Ti", 0.0], ["I to 1 Ti", 0.04]], "structure_Å": "Br1 0.00 0.00 2.69; Si2 0.18 -1.97 3.74; Br3 -0.54 -1.80 5.84; Br4 2.30 -2.64 3.73; I5 -1.29 -3.63 2.49; Ti(s) -0.83 -3.41 -0.33"}, "doubts": ["Some of these results are doubtful; see the notes after them."], "notes_on_the_results": {"doubts": ["In DFT 2 of its 5 starts didn't stay whole, and the lowest of those became SiBr2I* + Br*, so this minimum may be a high and short-lived one, whose energy is no guide to how strongly the face binds it."]}, "run_times": ["a search for a fragment's poses with the learned potential PET-MAD (69 atoms): 463 s on 16 vCPUs (Intel Xeon).", "relaxations with a learned potential, and not DFT (69 atoms): 17 s on one shared H100.", "rev-vdW-DF2 relaxation of a slab, 6 runs (64 to 69 atoms): 45 to 466 s each on 16 vCPUs (AMD EPYC, Intel Xeon).", "rev-vdW-DF2 single point on a slab, with a search for lower electronic states, 3 runs (64 to 69 atoms): 33 to 318 s each on 16 vCPUs (AMD EPYC, Intel Xeon).", "r²SCAN+rVV10 single point on a slab, with a search for lower electronic states, 2 runs (64 to 69 atoms): 89 to 210 s each on 16 vCPUs (AMD EPYC, Intel Xeon).", "optB88-vdW single point on a slab, with a search for lower electronic states, 2 runs (64 to 69 atoms): 33 to 43 s each on 16 vCPUs (AMD EPYC, Intel Xeon).", "RPBE single point on a slab, with a search for lower electronic states, 2 runs (64 to 69 atoms): 33 to 42 s each on 16 vCPUs (AMD EPYC).", "rev-vdW-DF2 force constants of an adsorbate by finite differences in the DFT code (69 atoms): 602 s on 16 vCPUs (Intel Xeon)."]}